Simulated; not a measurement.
{"formula": "ScNi4Ga8", "space_group": "I4/mmm", "property": "relaxed structure and formation energy", "method": {"name": "r²SCAN", "program": "dft", "known_error": "On alloys and other crystals with few anions or none in our tests, it missed measured formation enthalpies by 0.05 eV per atom and volumes by 1.5% on average. Its competing phases and elements may have used any of our builds. Put on one zero, their energies agreed within 0.13 meV per atom in nine of ten, but about one magnetic run in fifty ended in another state."}, "notes": ["A learned potential took the relaxation's first steps, and DFT finished it. No distortion of lower symmetry was looked for, except any that an order of spins or orbitals brings, so the crystal may be unstable against one.", "The hull is built from a list of measured and predicted phases of these elements, in the same method. Most of those were relaxed by a learned potential and then loosely by DFT, which in a few left the potential's cell as it was.", "In our tests the cohesive energies of 22 transition metals missed by 0.4 eV per atom on average, and a compound carries its elements' errors in proportion.", "The states at the Fermi level are averaged over about 0.1 eV.", "A label such as Ga1 counts that element's sites, in the structure's order.", "The formation energy is relative to hcp Sc (ferromagnetic in r²SCAN, unlike the real metal; the moments lower that metal by about 40 meV per Sc atom), ferromagnetic fcc Ni and α-Ga.", "Our list of phases has no other structure of this formula, so none was compared."], "structure": {"cell": {"a": 8.378, "c": 5.116}, "sites": [["Sc", "2a", 0, 0, 0], ["Ni", "8f", 0.25, 0.25, 0.25], ["Ga", "8i", 0.338, 0, 0], ["Ga", "8j", 0.2787, 0.5, 0]], "relaxed_in": "r²SCAN", "before_relaxation": {"source": "a guess, made by putting other elements into a known structure and scaling its cell", "space_group": "I4/mmm", "cell": {"a": 8.537, "c": 5.15}, "sites": [["Sc", "2a", 0, 0, 0], ["Ni", "8f", 0.25, 0.25, 0.25], ["Ga", "8i", 0.343, 0, 0], ["Ga", "8j", 0.2784, 0.5, 0]]}}, "values": {"formation_energy_eV_per_atom": -0.416, "energy_above_hull_meV_per_atom": 61, "cohesive_energy_eV_per_atom": 3.9, "band_gap_eV": 0.0, "states_at_fermi_level_per_eV_per_atom": 0.33, "unenhanced_sommerfeld_coefficient_mJ_per_K2_per_mol_of_atoms": 0.78, "density_g_per_cm3": 7.75, "volume_Å3_per_atom": 13.81, "magnetic_order": "none", "dimensions_of_bonding": 3, "is_polar": false, "nearest_neighbours_Å": {"Ni–Ga": 2.47, "Sc–Ga": 2.83}, "neighbours": {"Sc": "12 Ga (4 at 2.83 and 8 at 3.16 Å) and 8 Ni at 3.23 Å", "Ni": "8 Ga (4 at 2.47 and 4 at 2.56 Å), 2 Ni at 2.56 Å and 2 Sc at 3.23 Å [icosahedron]", "Ga1": "4 Ni at 2.56 Å, 9 Ga (5 at 2.70 to 2.74 and 4 at 3.20 Å) and 1 Sc at 2.83 Å", "Ga2": "4 Ni at 2.47 Å, 6 Ga (2 at 2.62, 2 at 2.70 and 2 at 2.74 Å) and 2 Sc at 3.16 Å [distorted icosahedron]"}, "lowest_mixture_of_other_formulas": [{"formula": "Ni2Ga3", "space_group": "P-3m1", "share_of_atoms": 0.659, "formation_energy_eV_per_atom": -0.426, "structure_is_from": "the Materials Project"}, {"formula": "ScNiGa5", "space_group": "P4/mmm", "share_of_atoms": 0.192, "formation_energy_eV_per_atom": -0.466, "structure_is_from": "the Materials Project"}, {"formula": "Sc3NiGa5", "space_group": "P-62m", "share_of_atoms": 0.148, "formation_energy_eV_per_atom": -0.721, "structure_is_by_analogy": true}], "energy_above_that_mixture_meV_per_atom": 61}, "notes_on_the_results": {"notes": ["No lower state came from starting with parallel or opposed spins."]}, "run_times": {"relaxation_and_ground_state": ["The learned potential PET-OMat, first guess at the structure, which DFT may not use (13 atoms): 10 s on 4 vCPUs (AMD EPYC).", "r²SCAN single point, 8 runs (13 atoms): from 13 s (45 k-points, spin-polarised) to 28 s (500 k-points) on 4 vCPUs (Intel Xeon), summing to 2.6 min.", "r²SCAN single point, 4 runs (spin-polarised, light settings): from 8 s (13 atoms, 180 k-points) to 90 s (26 atoms, 128 k-points) on 16 vCPUs, summing to 2.2 min.", "r²SCAN relaxation (13 atoms, 256 k-points, 5 steps): 7 s on 16 vCPUs (Intel Xeon).", "r²SCAN single point with band energies (13 atoms, 256 k-points, bands at 139 k-points): 12 s on 16 vCPUs (Intel Xeon).", "Together these used 52 vCPU-minutes."]}}